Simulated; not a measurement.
{"material": "amorphous Ba₀.₆Ti₀.₄O₁.₄ on 4H-SiC", "family": "amorphous insulators on GaN and silicon carbide", "design": {"channel": "4H-SiC", "host": "Ba", "guest": "Ti", "share": 0.4, "nitrogen": 0}, "what": "one cell of amorphous Ba₀.₆Ti₀.₄O₁.₄", "formula": "Ba24Ti16O56", "method": "Quenched from the melt with the learned potential PET-MAD, which also gave the vibrations, and relaxed with its cell in r²SCAN (our DFT code). The gap with vibrations is from one snapshot, so its difference from the gap at rest is noisy. A gap is at Γ. It passes over one filled level for every 20 anions, and up to as many empty ones that are spread over fewer than ten atoms. The optical permittivity is from r²SCAN in VASP.", "check_against_measurements": {"summary": "Barriers for holes were compared with 18 photoemission values from three groups, mostly of simple oxides on GaN. A change of insulator within one group's values was 0.63 eV off, against 1.03 eV for predicting no change, but among the metal oxides alone it was hardly better than predicting no change. Barriers for electrons failed the same check (1.6 eV off, no better than no change), and oxynitrides, the interface's own dipole and the other properties are unchecked.", "properties": {"barrier for holes": {"bar": "missed, with an error in a change of 0.63 eV, where 0.5 was allowed and predicting no change gives 1.03", "least_change_taken_as_resolved": "0.65 eV"}}, "failed": {"barrier for electrons": "an error in a change of 1.63 eV, against a bar of 0.50 and 1.60 for predicting no change"}}, "known_limit": "Against 12 measured cases on GaN and SiC, ten of this method's conduction edges were within about 0.8 eV, as often high as low. MgO's was about 3 eV too low, and that of an oxide of Al and Ti 1.5 eV too high. So a change in the barrier for electrons between insulators was no better than predicting none.", "caveats": ["By our own rule, a cell is partly crystallised if its cations' strongest Bragg peak is over half a perfect crystal's. Glassy ones have 0.15 to 0.4 of it, and some lie between.", "The hybrid's gaps of these glasses can miss those of real films by about 2 eV either way. Silica's is 9.9 eV against a measured 8.9 (Afanas'ev and Stesmans, 2000), and MgO's barriers on GaN are 2.3 eV for holes and 0.1 for electrons, against a measured 1.2 and 2.8 (Supardan and colleagues, 2019)."], "quench_ps": 13.8, "partly_crystallised": false, "density_g_cm3": 4.288, "optical_permittivity_zz": 3.31, "gap_ev": {"r2scan": 3.406, "hse06": 4.313, "dielectric_dependent_pbe0": 5.47, "dielectric_dependent_pbe0_with_vibrations": 5.485}, "cations": {"Ba": {"anions_around": 5.917, "median_bond_angstrom": 2.725}, "Ti": {"anions_around": 4.25, "median_bond_angstrom": 1.824}}, "largest_force_left_ev_angstrom": 0.052, "structure_from_learned_potential": {"lattice_angstrom": [[12.419, 0.0, 0.0], [0.0, 12.419, 0.0], [0.0, 0.0, 12.419]], "sites_fractional": [["O", 0.9639, 0.7649, 0.5555], ["Ba", 0.4055, 0.0988, 0.8796], ["O", 0.6511, 0.656, 0.2955], ["Ti", 0.7159, 0.2825, 0.2716], ["Ba", 0.5659, 0.6381, 0.8848], ["O", 0.2447, 0.5495, 0.631], ["O", 0.1555, 0.9038, 0.5903], ["Ti", 0.0853, 0.2355, 0.4107], ["O", 0.5843, 0.6995, 0.086], ["O", 0.334, 0.974, 0.7242], ["O", 0.7311, 0.6211, 0.57], ["O", 0.742, 0.3847, 0.369], ["O", 0.9159, 0.9838, 0.5901], ["Ti", 0.0573, 0.2726, 0.8177], ["Ba", 0.2456, 0.4559, 0.4539], ["Ba", 0.7118, 0.1008, 0.5178], ["O", 0.9873, 0.8577, 0.092], ["Ti", 0.5024, 0.336, 0.0698], ["Ba", 0.9807, 0.0165, 0.9273], ["Ti", 0.0207, 0.8981, 0.5229], ["O", 0.2703, 0.7519, 0.7644], ["O", 0.8076, 0.9156, 0.8812], ["Ba", 0.3897, 0.5833, 0.1604], ["Ba", 0.7728, 0.7563, 0.4286], ["Ba", 0.0473, 0.7144, 0.2264], ["O", 0.4182, 0.7052, 0.5783], ["O", 0.194, 0.6229, 0.1194], ["O", 0.9164, 0.5704, 0.0727], ["O", 0.4307, 0.373, 0.5355], ["O", 0.1027, 0.3644, 0.7066], ["O", 0.5369, 0.469, 0.0266], ["O", 0.5056, 0.156, 0.4984], ["Ti", 0.0668, 0.506, 0.7662], ["Ba", 0.4182, 0.2362, 0.3192], ["O", 0.0089, 0.3147, 0.0857], ["Ba", 0.2835, 0.0935, 0.5551], ["O", 0.4986, 0.0589, 0.2609], ["O", 0.8458, 0.1301, 0.0649], ["Ba", 0.1346, 0.7175, 0.9412], ["Ti", 0.2192, 0.8861, 0.7301], ["O", 0.7433, 0.1472, 0.3113], ["O", 0.059, 0.1341, 0.7416], ["O", 0.6319, 0.8092, 0.7753], ["O", 0.3861, 0.9477, 0.4449], ["Ti", 0.9751, 0.1192, 0.6246], ["Ti", 0.4992, 0.9489, 0.3539], ["O", 0.1352, 0.6465, 0.4274], ["O", 0.2312, 0.2422, 0.4042], ["Ti", 0.6009, 0.7657, 0.2134], ["Ba", 0.7037, 0.5144, 0.1372], ["Ti", 0.6711, 0.9393, 0.8311], ["O", 0.3654, 0.3471, 0.1165], ["O", 0.9982, 0.5511, 0.6275], ["Ti", 0.0143, 0.6311, 0.5025], ["O", 0.1383, 0.9089, 0.8431], ["Ba", 0.9225, 0.0366, 0.2392], ["Ba", 0.6424, 0.0653, 0.1105], ["O", 0.02, 0.2067, 0.2893], ["Ba", 0.8345, 0.4217, 0.5516], ["O", 0.9769, 0.6132, 0.8421], ["Ba", 0.8137, 0.7793, 0.0351], ["Ba", 0.173, 0.4156, 0.033], ["O", 0.6599, 0.0388, 0.7241], ["O", 0.8706, 0.2139, 0.6236], ["Ba", 0.3131, 0.3861, 0.7529], ["Ba", 0.957, 0.4181, 0.2614], ["Ti", 0.3382, 0.642, 0.685], ["Ba", 0.8282, 0.7117, 0.724], ["Ba", 0.31, 0.7524, 0.4093], ["Ba", 0.5085, 0.8912, 0.6244], ["O", 0.9972, 0.4167, 0.8689], ["O", 0.7061, 0.8654, 0.1983], ["O", 0.8069, 0.3889, 0.9644], ["O", 0.4737, 0.8211, 0.2732], ["Ba", 0.5505, 0.5456, 0.4825], ["O", 0.179, 0.2606, 0.8897], ["O", 0.9224, 0.5986, 0.3966], ["Ti", 0.887, 0.5188, 0.9385], ["O", 0.4264, 0.5604, 0.7634], ["O", 0.6449, 0.3011, 0.6282], ["O", 0.7692, 0.5998, 0.9038], ["O", 0.0137, 0.8962, 0.3821], ["Ba", 0.7148, 0.2361, 0.8118], ["O", 0.0684, 0.121, 0.5099], ["O", 0.1835, 0.5333, 0.8461], ["O", 0.4265, 0.2149, 0.7111], ["O", 0.386, 0.5681, 0.3523], ["Ti", 0.8868, 0.2698, 0.0305], ["O", 0.5758, 0.9824, 0.9329], ["O", 0.9284, 0.2189, 0.8883], ["Ti", 0.5064, 0.2637, 0.5964], ["O", 0.5824, 0.3091, 0.199], ["O", 0.6154, 0.9218, 0.4412], ["O", 0.0392, 0.369, 0.4421], ["O", 0.8055, 0.3225, 0.1659], ["O", 0.5353, 0.2308, 0.9749]]}, "structure_after_r2scan": {"lattice_angstrom": [[12.507, 0.377, 0.024], [0.377, 12.342, -0.037], [0.024, -0.037, 12.448]], "sites_fractional": [["O", 0.951, 0.7649, 0.5476], ["Ba", 0.4123, 0.0979, 0.876], ["O", 0.6442, 0.6498, 0.2936], ["Ti", 0.7199, 0.2819, 0.2726], ["Ba", 0.5597, 0.644, 0.8853], ["O", 0.2535, 0.5547, 0.6318], ["O", 0.1549, 0.8901, 0.5945], ["Ti", 0.0935, 0.2527, 0.4114], ["O", 0.5656, 0.6978, 0.0881], ["O", 0.3289, 0.9729, 0.7285], ["O", 0.7315, 0.6133, 0.5647], ["O", 0.723, 0.3808, 0.3768], ["O", 0.9262, 0.9908, 0.5797], ["Ti", 0.0609, 0.2673, 0.8174], ["Ba", 0.2502, 0.4661, 0.4525], ["Ba", 0.7154, 0.0985, 0.5207], ["O", 0.9854, 0.8562, 0.0882], ["Ti", 0.5052, 0.3329, 0.0654], ["Ba", 0.9733, 0.0103, 0.9238], ["Ti", 0.0245, 0.8877, 0.5213], ["O", 0.2827, 0.7497, 0.7728], ["O", 0.8115, 0.9032, 0.8704], ["Ba", 0.3844, 0.5821, 0.1575], ["Ba", 0.7633, 0.7512, 0.424], ["Ba", 0.0468, 0.7193, 0.232], ["O", 0.4218, 0.7064, 0.576], ["O", 0.1859, 0.6146, 0.1187], ["O", 0.9086, 0.569, 0.0739], ["O", 0.4327, 0.3732, 0.5295], ["O", 0.1037, 0.3606, 0.7076], ["O", 0.5322, 0.4666, 0.023], ["O", 0.5104, 0.1537, 0.4957], ["Ti", 0.0589, 0.5025, 0.7681], ["Ba", 0.4248, 0.247, 0.3225], ["O", 0.0101, 0.3114, 0.0804], ["Ba", 0.2807, 0.1043, 0.5657], ["O", 0.4989, 0.0621, 0.2649], ["O", 0.8475, 0.1304, 0.0659], ["Ba", 0.1283, 0.7142, 0.9413], ["Ti", 0.2214, 0.8827, 0.7339], ["O", 0.7548, 0.1448, 0.3126], ["O", 0.0639, 0.1302, 0.7383], ["O", 0.6308, 0.8077, 0.7744], ["O", 0.3835, 0.9563, 0.4519], ["Ti", 0.9795, 0.1237, 0.6215], ["Ti", 0.4965, 0.9542, 0.361], ["O", 0.1306, 0.6551, 0.4344], ["O", 0.2378, 0.2522, 0.4074], ["Ti", 0.5906, 0.7625, 0.2141], ["Ba", 0.6967, 0.5114, 0.1298], ["Ti", 0.6724, 0.9355, 0.8308], ["O", 0.3697, 0.3463, 0.1161], ["O", 0.9944, 0.5537, 0.6299], ["Ti", 0.0093, 0.6277, 0.4998], ["O", 0.1362, 0.9047, 0.8442], ["Ba", 0.9427, 0.0512, 0.2409], ["Ba", 0.6466, 0.062, 0.1191], ["O", 0.0333, 0.2202, 0.2892], ["Ba", 0.8364, 0.4218, 0.5483], ["O", 0.9688, 0.6133, 0.8478], ["Ba", 0.8126, 0.7789, 0.0362], ["Ba", 0.1741, 0.4077, 0.0332], ["O", 0.6542, 0.0381, 0.7273], ["O", 0.8687, 0.2174, 0.6296], ["Ba", 0.3139, 0.3895, 0.7549], ["Ba", 0.9605, 0.4274, 0.2524], ["Ti", 0.3481, 0.6415, 0.6829], ["Ba", 0.8247, 0.707, 0.7215], ["Ba", 0.3057, 0.7642, 0.4154], ["Ba", 0.5073, 0.8907, 0.6254], ["O", 0.9903, 0.4132, 0.8653], ["O", 0.6962, 0.8547, 0.1986], ["O", 0.8047, 0.3894, 0.968], ["O", 0.4687, 0.8269, 0.2821], ["Ba", 0.553, 0.5411, 0.475], ["O", 0.183, 0.2545, 0.8879], ["O", 0.9236, 0.6034, 0.3881], ["Ti", 0.8827, 0.5181, 0.9399], ["O", 0.436, 0.5535, 0.7592], ["O", 0.6393, 0.2914, 0.632], ["O", 0.7623, 0.6011, 0.9063], ["O", 0.0322, 0.8975, 0.3809], ["Ba", 0.7147, 0.2366, 0.8134], ["O", 0.0711, 0.1429, 0.5103], ["O", 0.1746, 0.5265, 0.8476], ["O", 0.4185, 0.2104, 0.7035], ["O", 0.3836, 0.5733, 0.3496], ["Ti", 0.8884, 0.2689, 0.0299], ["O", 0.5852, 0.9768, 0.9414], ["O", 0.9335, 0.2163, 0.8896], ["Ti", 0.5041, 0.2603, 0.595], ["O", 0.5901, 0.3002, 0.1905], ["O", 0.6134, 0.9209, 0.4461], ["O", 0.0426, 0.3898, 0.4392], ["O", 0.8128, 0.3262, 0.1742], ["O", 0.5386, 0.2296, 0.9659]]}, "run_times": ["r²SCAN and HSE06 on the channel's crystal in our DFT code (8 atoms): 8 s on 16 vCPUs (Intel Xeon).", "melt, quench and vibrations of the glass with PET-MAD, 6 runs (96 atoms): 1,860 to 1,978 s each on 4 vCPUs (AMD EPYC).", "r²SCAN relaxation of the glass in our DFT code, 6 runs (96 atoms): 281 to 970 s each on 16 vCPUs (AMD EPYC, Intel Xeon).", "levels of the glass in our DFT code, once with HSE06 and twice with dielectric-dependent PBE0, 6 runs (96 atoms): 340 to 769 s each on 16 vCPUs (AMD EPYC, Intel Xeon).", "melt and quench of the insulator on the channel with PET-MAD, 10 runs (269 atoms): 822 to 2,001 s each on 16 vCPUs (AMD EPYC, Intel Xeon).", "r²SCAN relaxation of the stack in our DFT code, 10 runs (365 atoms): 262 to 728 s each on 16 vCPUs (AMD EPYC, Intel Xeon)."]}